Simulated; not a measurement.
{"formula": "HfAl3", "space_group": "I4/mmm", "property": "phonon-limited electrical resistivity", "method": {"name": "Harmonic phonons and their coupling to the electrons by linear response in PBEsol, with spin–orbit coupling, and then the Boltzmann equation, whose result our own script scales to the converged plasma energy", "program": "our DFT code", "known_error": "In our tests on 16 heavy metals it gave 0.6 to 1.3 times the measured resistivities, and typically 0.85 times."}, "notes": ["The mesh of phonons stands for a supercell 12 Å wide. The electrons' smearing of 0.4 eV, with which the phonons were calculated, can hide a weak charge-density wave. For the sums over the Fermi surface, the phonons and their coupling were interpolated onto a much denser mesh.", "The resistivity that is given without an axis is the inverse of the conductivity's mean over directions, the mean free path is a mean too, and the plasma energy a root mean square.", "In our tests on 19 superconductors, which were without spin–orbit coupling, λ in PBEsol missed the value inferred from experiment by a factor of 1.4 on average.", "It's in PBEsol since our DFT code's linear response in r²SCAN doesn't take spin–orbit coupling."], "caution": "Some of these results are doubtful; see the notes after them.", "structure": {"cell": {"a": 3.974, "c": 17.07}, "sites": [["Hf", "4e", 0, 0, 0.1194], ["Al", "4c", 0, 0.5, 0], ["Al", "4d", 0, 0.5, 0.25], ["Al", "4e", 0, 0, 0.3749]], "relaxed_in": "r²SCAN", "starting_structure": "a calculated one from the Materials Project"}, "values": {"resistivity_300K_microohm_cm": 12, "resistivity_by_axis_300K_microohm_cm": {"a": 9.8, "c": 20}, "resistivity_rise_300K_percent_per_K": 0.39, "resistivity_77K_microohm_cm": 1.3, "resistivity_of_8nm_wire_along_best_of_three_axes_300K_microohm_cm": 28, "current_weighted_mean_free_path_300K_nm": 16, "drude_lifetime_300K_fs": 20, "electronic_thermal_conductivity_by_wiedemann_franz_300K_W_per_m_K": 62, "plasma_energy_eV": 4.5, "plasma_energy_by_axis_eV": {"a": 4.9, "c": 3.5}, "root_mean_square_fermi_speed_1e6_m_per_s": 0.67, "states_of_both_spins_at_fermi_level_per_eV_per_atom": 0.29, "electron_phonon_coupling_lambda": 0.22, "transport_electron_phonon_coupling": 0.22, "phonon_energy_below_which_half_of_the_transport_coupling_lies_meV": 24, "phonon_energy_below_which_half_of_the_resistivity_at_77K_lies_meV": 15}, "measured": ["Measured: resistivity 16.8 μΩ cm (293 K)."], "ground_state": {"method": "r²SCAN", "program": "our DFT code", "energy_above_hull_meV_per_atom": 0, "magnetic_order": "none"}, "notes_on_the_results": {"notes": ["The values aren't for the structure given, but for the one to which it relaxes again in PBEsol without spin–orbit coupling, where its volume is 0.6% smaller.", "In μΩ cm, the resistivity is 1207 times the transport coupling, λ_tr, over the square of the plasma energy in eV, times 0.91 for how fully 300 K excites the phonons, and times 0.98 for the rest: the current favours the states that scatter least, and the bands change within kT of the Fermi level. The rise with temperature and the value at 77 K are by Ziman's formula, which at 77 K lay 10 to 80% above the full Boltzmann equation in our tests.", "The wire is a square one along a, the best of three directions at right angles, whose walls scatter every electron diffusely. Wires in other directions may differ: in our two tests on cubic metals, they gave up to 7% more in NiAl, and about twice as much in ReO₃.", "The mean free path isn't scaled to the converged plasma energy, and its convergence with the mesh for the Fermi surface wasn't checked. With an eighth of the points on the mesh for the Fermi surface, the resistivity comes out 2% lower, and the wire's differs by 7%. The full mesh's density of states is within 3% of the converged one. The phonons' own mesh wasn't refined. The phonons were calculated directly at none of the wavevectors that would double the primitive cell, so an instability there could be missed.", "The remaining notes are on the crystal's structure and ground state.", "Only estimates put some other structures of this formula higher, so one may still be lower. They rest partly on a stored DFT result in ABINIT's r²SCAN, shifted by a fit to the scale of our DFT code's r²SCAN, and partly on a structure that a learned potential relaxed, and DFT didn't."]}, "run_times": {"this_property": ["Our DFT code, PBEsol single point, 2 runs (8 atoms): 5 s (64 k-points) and 13 s (675 k-points) on 4 vCPUs (AMD EPYC).", "Our DFT code, PBEsol relaxation (8 atoms, 400 k-points, 6 steps): 18 s on 4 vCPUs (AMD EPYC).", "Our DFT code, PBEsol+SOC DFPT electron–phonon coupling with its ground state, Boltzmann resistivity and Eliashberg equations (8 atoms, 243 k-points, 9-point q-mesh, 4,608-point fine k- and q-mesh): 68 min on 60 vCPUs (AMD EPYC).", "Together these used 68 vCPU-hours."]}}